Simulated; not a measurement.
{"formula": "AsHSe2", "space_group": "P-1", "property": "refractive index and optical absorption", "method": {"name": "r²SCAN+rVV10 by independent particles, moved to HSE06's gap, without excitons, local fields, phonons or spin–orbit coupling", "program": "dft", "known_error": "In our tests on 54 crystals with direct gaps over 1.2 eV, it missed the refractive index measured below the gap by 3% on average, while Abbe numbers were about a quarter too high, and absorption near the edge was often only half the measured."}, "notes": ["Local fields would lower the index and the absorption most for light polarised perpendicular to its chains.", "Coordinates of k are in the reciprocal axes of the conventional cell."], "caution": "The crystal's structure or ground state is in some doubt; see the notes after the results.", "values": {"refractive_index_at_long_wavelengths": 3.78, "electronic_permittivity": 14.3, "refractive_index_at_589_nm": 3.31, "refractive_index_at_589_nm_by_polarisation": {"at 21° from a": 3.42, "at 5° from c": 3.21, "at 21° from b": 3.49}, "birefringence_at_long_wavelengths": 1.642, "birefringence_at_589_nm": 0.276, "abbe_number": null, "onset_of_direct_absorption_at_1_per_μm_eV": 0.49, "onset_above_band_gap_eV": 0.13, "onset_of_direct_absorption_at_10_per_μm_eV": 0.84, "direct_absorption_at_589_nm_per_μm": 27, "efficiency_of_an_ideal_solar_cell_0.5_μm_thick_by_direct_absorption_percent": 7.8}, "structure": {"cell": {"a": 3.721, "b": 4.066, "c": 11.758, "alpha": 93.45, "beta": 93.8, "gamma": 90.35}, "sites": [["As", "2i", 0.2306, 0.3542, 0.3273], ["H", "2i", 0.0722, 0.8775, 0.8885], ["Se", "2i", 0.2291, 0.3618, 0.1237], ["Se", "2i", 0.2748, 0.2566, 0.6276]], "relaxed_in": "r²SCAN+rVV10", "starting_structure": "a calculated one from the Alexandria database"}, "ground_state": {"method": "r²SCAN+rVV10", "program": "dft", "energy_above_hull_meV_per_atom": 41, "magnetic_order": "none"}, "notes_on_the_results": {"notes": ["Every transition is moved up by 0.14 eV, which makes the least direct gap 0.48 eV, as in HSE06. The band gap in HSE06 is 0.36 eV, and without phonons nothing is absorbed between the two.", "The transition across r²SCAN+rVV10's least direct gap, at a point near k = (0, 0.47, −0.23), is weak: its Kane energy 2|p|²/m is 0.96 eV, as a mean over polarisations. The first transition at that point whose mean Kane energy is 1 eV or more lies 0.36 eV higher.", "Some polarisation reaches 1 per μm at 0.48 eV, and at 0.59 eV all of them do, a spread of 0.11 eV. The first polarisation lies at 27° from b and the last at 20° from a, 84° apart.", "Up to 7 eV, the mean ε₂, smoothed by 0.1 eV, has peaks of 7.9 at 0.9 eV, 8.3 at 2.4 eV and 12 at 4.1 eV.", "Light of 589 nm lies above the direct gap, so the index there is the real part of a complex one, which we haven't tested and which can change fast with the wavelength. The mean index doesn't rise from 656 nm to 486, where it is 3.36 and 2.88, so it has no Abbe number.", "Sunlight (AM1.5G) offers 67.4 mA/cm² above the band gap of 0.36 eV, of which a film 500 nm thick on a mirror, with no reflection at its front, absorbs 66.4 by direct transitions. With only the radiative loss of a perfect absorber with that gap, a film's efficiency would be 7.8%.", "The onsets share the error of HSE06's gap. In our tests on 27 semiconductors to which it gave under 1 eV, HSE06 missed the measured gap by 0.2 eV on average.", "The remaining notes are on the crystal's structure and ground state.", "In r²SCAN+rVV10, a gap as narrow as this crystal's is often half the real one, or less."]}, "run_times": {"this_property": ["HSE06 single point with band energies, 4 runs (8 atoms, 96 k-points): from 36 s (bands at 14 k-points) to 49 s (bands at 4 k-points) on 16 vCPUs (Intel Xeon), summing to 2.6 min.", "r²SCAN+rVV10 single point with independent-particle optics (8 atoms, 200 k-points, 82 bands, k·p interpolation between the k-points): 27 s on 16 vCPUs (Intel Xeon).", "r²SCAN+rVV10 single point with independent-particle optics (8 atoms, 200 k-points, 1 k-point for the optics, 11 empty bands): 18 s on 16 vCPUs (Intel Xeon).", "Together these used 54 vCPU-minutes."]}}